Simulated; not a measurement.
{"formula": "Cu13SnVAs2S16", "space_group": "Cc", "property": "orbital make-up of the electronic states", "method": {"name": "r²SCAN, with Löwdin's projections of the states", "program": "our DFT code", "known_error": "In our tests on 61 crystals, our DFT code and VASP agreed within 0.05 eV on a centre and 1 point on a share nine times in ten, but another choice of orbitals often changes a share by 10 to 60% of itself, and typically moves a centre by 0.1 eV, or by 0.3 for an early metal's d and 0.7 for a metal's p."}, "notes": ["Our DFT code projects the states on free atoms' orbitals, made orthogonal by Löwdin's method, and our own script averages over energy, so counts and shares are approximate.", "A shell's centre is the mean energy of the middle 80% of its filled states, over all its element's atoms, and its marks are the means around their 10% and 90% points. Its count includes its share of the bonds, so a formally empty shell has one too.", "Energies are from the valence-band top, and states are counted down to −12 eV, or −17 for Sn 5s, Sn 5p, V 3d, As 4s, As 4p and S 3p. A shell may have gaps between its marks, so its centre is a mean and needn't be a level. Weight in a distant band can pull a mark far out, and the centre too.", "The shares of the highest filled and the lowest empty state are means over any states that are degenerate with them. Those within 0.3 eV can differ, since a flatter band nearby can outweigh that state.", "The rest of the states lies in shells that aren't named, such as most elements' outer s, or in no orbital, as between the atoms. Most metals' empty p shells aren't projected on, so their neighbours' counts and shares take in part of that weight.", "These states are calculated without spin–orbit coupling, which would split Sn 5p.", "The remaining notes are on the crystal's structure and ground state.", "r²SCAN puts Cu's and Ag's filled d levels too high, so such a compound's gap is typically 0.6 to 1.1 eV too narrow, and can close."], "values": {"filled_shells": {"Cu 3d": {"electrons_per_atom": 9.7, "centre_eV": -2.32, "lower_mark_eV": -4.4, "upper_mark_eV": -1.0}, "Sn 5s": {"electrons_per_atom": 1.2, "centre_eV": -9.0, "lower_mark_eV": -14.5, "upper_mark_eV": -4.3}, "Sn 5p": {"electrons_per_atom": 2.0, "centre_eV": null, "lower_mark_eV": null, "upper_mark_eV": -1.7}, "V 3d": {"electrons_per_atom": 4.0, "centre_eV": -3.17, "lower_mark_eV": -7.0, "upper_mark_eV": -0.8}, "As 4s": {"electrons_per_atom": 1.6, "centre_eV": -13.14, "lower_mark_eV": -16.4, "upper_mark_eV": -6.1}, "As 4p": {"electrons_per_atom": 2.7, "centre_eV": null, "lower_mark_eV": null, "upper_mark_eV": -2.3}, "S 3p": {"electrons_per_atom": 4.8, "centre_eV": -4.36, "lower_mark_eV": -6.5, "upper_mark_eV": -1.0}}, "shares_within_0.3_eV_of_the_valence_band_top_percent": {"Cu 3d": 47, "S 3p": 44, "V 3d": 3, "As 4p": 1, "the rest": 4}, "shares_within_0.3_eV_of_the_conduction_band_bottom_percent": {"S 3p": 52, "As 4s": 16, "Cu 3d": 14, "V 3d": 6, "the rest": 11}, "shares_of_the_highest_filled_state_percent": {"S 3p": 47, "Cu 3d": 46, "V 3d": 3, "the rest": 3}, "shares_of_the_lowest_empty_state_percent": {"S 3p": 48, "As 4s": 18, "Cu 3d": 11, "the rest": 23}}, "structure": {"cell": {"a": 14.976, "b": 14.977, "c": 10.616, "beta": 89.99}, "sites": [["Cu", "4a", -0.0033, -0.0003, -0.0023], ["Cu", "4a", -0.0008, 0.2511, 0.495], ["Cu", "4a", -0.0014, 0.2516, 0.0041], ["Cu", "4a", 0, 0.5003, 0], ["Cu", "4a", 0.1256, 0.3778, 0.2482], ["Cu", "4a", 0.1293, 0.1238, 0.7494], ["Cu", "4a", 0.1283, 0.378, 0.7502], ["Cu", "4a", 0.2528, 0.0018, 0.5001], ["Cu", "4a", 0.252, 0.2506, 0.5035], ["Cu", "4a", 0.2519, 0.2525, -0.0028], ["Cu", "4a", 0.3742, 0.1211, 0.25], ["Cu", "4a", 0.3722, 0.3781, 0.249], ["Cu", "4a", 0.3723, 0.3752, 0.7511], ["Sn", "4a", 0.1253, 0.1253, 0.2493], ["V", "4a", 0.0003, 0.2505, 0.7496], ["As", "4a", 0.2497, 0.4999, 0.4995], ["As", "4a", 0.3758, 0.1249, 0.7497], ["S", "4a", 0.0009, 0.1296, 0.6288], ["S", "4a", 0.0011, 0.3714, 0.63], ["S", "4a", -0.0001, 0.3781, 0.1265], ["S", "4a", 0.1205, 0.251, 0.8712], ["S", "4a", 0.1246, 0.004, 0.8843], ["S", "4a", 0.1251, 0.4995, 0.3791], ["S", "4a", 0.1285, 0.2572, 0.3799], ["S", "4a", 0.2478, 0.3753, 0.1205], ["S", "4a", 0.2508, 0.3767, 0.6219], ["S", "4a", 0.2537, 0.1257, 0.6221], ["S", "4a", 0.2555, 0.127, 0.1161], ["S", "4a", 0.3739, 0.2495, 0.8706], ["S", "4a", 0.3732, 0.4972, 0.8766], ["S", "4a", 0.3771, 0.0025, 0.8754], ["S", "4a", 0.3787, 0.2492, 0.3683], ["S", "4a", 0.4927, 0.3766, 0.621]], "relaxed_in": "r²SCAN", "starting_structure": "a calculated one from the Materials Project"}, "ground_state": {"method": "r²SCAN", "program": "our DFT code", "energy_above_hull_meV_per_atom": 19, "magnetic_order": "none"}, "notes_on_the_results": {"notes": ["Part of Sn 5p lies far down, among the s bands, which pull its lower mark down to −13.7 eV, and can pull its centre too, which comes out at −6.52 eV, so neither is given as a value.", "Part of As 4p lies far down, among the s bands, which pull its lower mark down to −14.4 eV, and can pull its centre too, which comes out at −7.17 eV, so neither is given as a value."]}, "run_times": {"this_property": ["Our DFT code, r²SCAN single point with density of states (66 atoms, 3×3×3 k-mesh, 6×6×6 k-mesh for the density of states): 12 min on 16 vCPUs (AMD EPYC)."]}}